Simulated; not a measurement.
{"formula": "Na6ZnF8", "space_group": "Fm-3m", "property": "effective masses", "method": {"name": "r²SCAN without spin–orbit coupling or phonons, as the bare bands' conductivity masses, averaged over each edge's carriers at 300 K", "program": "The DFT code and BoltzTraP2 26.3.1", "known_error": "We have no test on bands as narrow as its holes', whose masses depend strongly on the functional, and whose real carriers often hop as small polarons, while in our tests the electrons' masses of 12 semiconductors were 8% off HSE06's."}, "notes": ["The distance to the next band is the least at one k-point, among the states within 0.1 eV of the edge.", "The remaining notes are on the crystal's structure and ground state.", "The gap of a halide in r²SCAN is typically 25 to 35% too narrow, by our tests."], "structure": {"cell": {"a": 9.162}, "sites": [["Na", "24d", 0, 0.25, 0.25], ["Zn", "4a", 0, 0, 0], ["F", "8c", 0.25, 0.25, 0.25], ["F", "24e", 0.2223, 0, 0]], "relaxed_in": "r²SCAN", "starting_structure": "a calculated one, made by putting other elements into a structure from the Materials Project or the Crystallography Open Database and relaxing it with the learned potential PET-OMat"}, "values": {"electron_mass_mₑ": 0.58, "electron_density_of_states_mass_mₑ": 0.58, "effective_density_of_conduction_states_at_300_K_per_cm3": 1.1e+19, "conduction_bottom_at": "Γ", "distance_to_the_next_conduction_band_eV": 4.28, "hole_mass_mₑ": 12, "hole_density_of_states_mass_mₑ": 25, "effective_density_of_valence_states_at_300_K_per_cm3": 3.1e+21, "valence_top_at": "X", "distance_to_the_next_valence_band_eV": 0.0}, "ground_state": {"method": "r²SCAN", "program": "dft", "energy_above_hull_meV_per_atom": 2, "magnetic_order": "none"}, "notes_on_the_results": {"notes": ["The valence band comes within 0.02 eV of its top at Γ too."]}, "run_times": {"this_property": ["r²SCAN single point with band energies, 2 runs (15 atoms, 4×4×4 k-mesh): 9 s (bands at 20 k-points) and 11 s (bands at 24 k-points) on 4 vCPUs (Intel Xeon).", "r²SCAN single point with band energies, 3 runs (15 atoms, 4×4×4 k-mesh): from 5 s (bands at 87 k-points) to 35 s (bands at 320 k-points) on 16 vCPUs, summing to 52 s.", "BoltzTraP2, band interpolation and Boltzmann transport (15 atoms, 3 bands, 99 irreducible k-points): 4 s on 4 vCPUs (AMD EPYC).", "Together these used 15 vCPU-minutes."]}}